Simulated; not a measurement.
{"material": "amorphous C₃₅B₃₀N₁₉Si₁₆ at 2.620 g/cm³", "nominal_atomic_percent": {"B": 30.0, "C": 35.0, "N": 19.0, "Si": 16.0}, "how_its_cells_were_made": "Learned potentials (NEPs) cooled 6 melts of about 100 atoms (starting temperature 3800 to 4500 K) at 8.4 to 160 K/ps, at the stated density. Of several coolings of each, the amorphous one of lowest energy was annealed by the learned potential PET-MAD. The amorphous ones were 6 from NEP89. VASP, in r²SCAN+rVV10 without spin, then relaxed each glass's atoms at 0 K. Springs hindered gas molecules from forming while it was hot. The density is an input. So fast a quench leaves far more dangling bonds than a real film has, and the composition may really crystallise or unmix.", "cells": 6, "density": {"method": "It's an input.", "g_per_cm3": 2.62}, "pressure": {"method": "The static pressure at that density, in r²SCAN+rVV10 by our DFT code.", "known_error": "It was within 1.5 GPa of VASP's in 19 films. It depends on the quench, and isn't a prediction of a deposited film's stress.", "gpa": -0.5}, "thermal_conductivity": {"method": "Calculated by the harmonic theory of Allen and Feldman, in r²SCAN+rVV10 without spin, by our plane-wave PAW DFT code. That relaxed each cell's atoms again at its volume, to 0.003 eV/Å, and found its force constants by perturbation theory, at 500 eV and the k-point (¼, ¼, ¼). They were interpolated to 4×4×4 wavevectors, with the long-ranged forces of the Born charges. Those forces are left out in cells 1 and 6, and the levels there are smeared by 0.05 eV. A mode's diffusivity sums its couplings to the others by the heat flux, and we gave that sum's delta function a Gaussian's standard deviation of 2.1 to 2.2 meV, which is four spacings of the lower half of the modes. The modes have Bose–Einstein statistics, and the structure is frozen at every temperature. Anharmonicity, the long free paths of sound waves, any electrons' heat and a film's interfaces are left out.", "known_error": "It failed its check, and can read far too low. For 17 films of silicon nitride, silicon and carbon at room temperature, it gave a median 0.7 of the measured value, and 0.4 to 1.0 for eight in ten. It told them apart no better than one constant does. Hydrogenated silicon came out at a third of the measured value, and a bulk diamond-like carbon at under a tenth. Three carbon films read 0.8 to 1.5 at room temperature, and 0.4 to 0.9 at 100 K.", "numerical_tests": "In tests on ten networks' cells, more k-points moved the value at 300 K by 1% or less, and the Born charges' forces by up to 3%. Twice the atoms raised silicon's by 11%. VASP's force constants, with our own sum, agreed within about 1% in one cell.", "cautions": ["Some of these results are doubtful; see the notes after them."], "at_300_k_w_per_m_k": 1.45, "its_standard_error_over_the_cells": 0.01, "by_cell_at_300_k_w_per_m_k": {"1": 1.4, "2": 1.46, "3": 1.42, "4": 1.49, "5": 1.46, "6": 1.49}, "thermal_diffusivity_at_300_k_mm2_per_s": 0.68, "by_temperature_w_per_m_k": {"100 K": 0.461, "150 K": 0.79, "200 K": 1.07, "250 K": 1.29, "300 K": 1.45, "400 K": 1.68, "500 K": 1.82, "600 K": 1.91}, "notes_on_the_results": {"cautions": ["In every cell, halving or doubling the Gaussian changes the value at 100 K by 17 to 25%.", "Cell 1: Its response to a field was very uneven, or off by over 10% by the program's estimate, so it was run again without the field."]}}, "minimum_thermal_conductivity": {"method": "Cahill and Pohl's formula, for comparison, with the speeds of sound from Voigt's averages of VASP's r²SCAN+rVV10 elastic constants. For those a learned potential proposed how the ions follow a strain.", "known_error": "For 17 films, the value at 300 K was a median 0.75 of the measured one, and 0.55 to 1.5 for eight in ten. It told them apart no better than one constant does.", "longitudinal_and_transverse_speeds_km_per_s": [11.3, 6.51], "at_300_k_w_per_m_k": 1.7, "at_high_temperature_w_per_m_k": 3.1}, "thermodynamics": {"method": "Our harmonic sums over the same r²SCAN+rVV10 modes of our DFT code, at constant volume.", "known_error": "They weren't checked against measurements. They leave out anharmonicity, expansion, the glass transition and the configurational entropy.", "heat_capacity_j_per_g_k": {"100 K": 0.153, "150 K": 0.322, "200 K": 0.5, "250 K": 0.667, "300 K": 0.816, "400 K": 1.05, "500 K": 1.22, "600 K": 1.34}, "vibrational_entropy_at_300_k_j_per_k_and_mole_of_atoms": 7.87, "zero_point_energy_mev_per_atom": 129.0}, "vibrations": {"method": "Our sums over the same harmonic r²SCAN+rVV10 modes and Allen–Feldman diffusivities of our DFT code, with the cells pooled. A participation ratio is 1 where all atoms share a mode's energy equally.", "known_error": "They weren't checked against measurements. In four cells of various glasses, VASP's wavenumbers agreed within about 5 cm⁻¹ (root mean square). So small a cell describes the lowest band poorly, and overstates a localised mode's participation ratio.", "columns": ["per cent of the modes", "their mean diffusivity in mm²/s", "per cent of the conductivity at 300 K", "their mean participation ratio at Γ", "per cent of the infrared intensity at Γ, by the Born charges of cells 2, 3, 4 and 5"], "by_wavenumber_per_cm": {"0 to 100": [0.5, 4.272, 6.4, 0.08, 0.1], "100 to 200": [4.2, 1.294, 15.9, 0.35, 0.9], "200 to 300": [8.0, 0.926, 20.1, 0.44, 1.3], "300 to 400": [10.3, 0.776, 19.5, 0.44, 2.7], "400 to 500": [10.5, 0.653, 14.5, 0.47, 4.2], "500 to 600": [10.4, 0.556, 10.3, 0.46, 4.5], "600 to 700": [10.1, 0.422, 6.2, 0.44, 5.6], "700 to 800": [8.8, 0.316, 3.3, 0.37, 8.6], "800 to 900": [8.6, 0.237, 1.9, 0.29, 12.1], "900 to 1000": [8.4, 0.193, 1.1, 0.27, 15.0], "1000 to 1100": [6.8, 0.154, 0.5, 0.22, 13.1], "1100 to 1200": [6.0, 0.123, 0.3, 0.18, 15.7], "1200 to 1300": [4.0, 0.082, 0.1, 0.12, 7.8], "1300 to 1400": [1.7, 0.025, 0.0, 0.04, 4.3], "1400 to 1500": [1.4, 0.021, 0.0, 0.05, 2.9], "1500 to 1600": [0.3, 0.005, 0.0, 0.02, 0.4], "1600 to 1700": [0.1, 0.008, 0.0, 0.02, 0.4], "2000 to 2100": [0.1, 0.002, 0.0, 0.02, 0.3]}}, "dielectric_response": {"method": "Perturbation theory in r²SCAN+rVV10 by our DFT code, on a shifted 2×2×2 mesh, with the ions' part from the harmonic modes at Γ. One soft mode can dominate that part in a cell, so these are medians over cells 2, 3, 4 and 5.", "known_error": "These weren't checked against measurements, and defect levels in a quenched cell's gap can inflate them. In 16 cells the electronic constant was a median 7% above that of a method in VASP, and the static one 11%.", "electronic_dielectric_constant": 9.17, "static_dielectric_constant": 14.1, "mean_born_charges_e": {"B": 1.45, "C": -1.33, "N": -2.64, "Si": 3.32}}, "run_times": ["r²SCAN+rVV10 relaxation, perturbation theory with a field and Allen–Feldman sums in our DFT code, 5 runs (98 to 102 atoms): 429 to 609 s each on 16 vCPUs (AMD EPYC).", "r²SCAN+rVV10 relaxation, perturbation theory and Allen–Feldman sums in our DFT code, 2 runs (98 to 102 atoms): 298 to 358 s each on 16 vCPUs (AMD EPYC)."]}